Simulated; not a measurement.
{"formula": "Na2CaP2O7", "space_group": "P-1", "property": "Bader charges", "method": {"name": "r²SCAN, with Bader's analysis of the density", "program": "our DFT code", "known_error": "In our tests on over 100 crystals, our DFT code's and VASP's mean charges of an element differed by 0.01 e in the median, and by about 0.3 e at most, in perchlorates, where our DFT code's match a calculation with all the electrons."}, "notes": ["A Bader charge is not an oxidation state: in a salt it's usually smaller, and in an alloy it also counts how the atoms share the space.", "Our own script averages the atoms' charges, and gives any maximum of the density on a bond between two like atoms of a non-metal or metalloid to those atoms.", "The remaining notes are on the crystal's structure and ground state.", "The gap in r²SCAN is typically 20 to 30% too narrow, by our tests."], "structure": {"cell": {"a": 5.393, "b": 7.084, "c": 8.847, "alpha": 68.86, "beta": 89.38, "gamma": 89.13}, "sites": [["Na", "2i", 0.2366, 0.3695, 0.0524], ["Na", "2i", 0.27, 0.2948, 0.4844], ["Ca", "2i", 0.2339, 0.7499, 0.2172], ["P", "2i", 0.2474, 0.6179, 0.6727], ["P", "2i", 0.2914, 0.9286, 0.8102], ["O", "2i", 0.0113, 0.4473, 0.2618], ["O", "2i", 0.1592, 0.1323, 0.7488], ["O", "2i", 0.1656, 0.7695, 0.9535], ["O", "2i", 0.2722, 0.8531, 0.6563], ["O", "2i", 0.2825, 0.6294, 0.4989], ["O", "2i", 0.4329, 0.0546, 0.1639], ["O", "2i", 0.4554, 0.5021, 0.7845]], "relaxed_in": "r²SCAN", "starting_structure": "a measured one from the Crystallography Open Database"}, "values": {"mean_charges_e": {"Na": 0.9, "Ca": 1.67, "P": 3.86, "O": -1.6}, "mean_basin_volumes_Å3": {"Na": 8.9, "Ca": 12.1, "P": 2.8, "O": 17.2}}, "ground_state": {"method": "r²SCAN", "program": "our DFT code", "energy_above_hull_meV_per_atom": 1, "magnetic_order": "none"}, "run_times": {"this_property": ["Our DFT code, r²SCAN single point with Bader charges (24 atoms, 144 k-points): 20 s on 16 vCPUs (AMD EPYC)."]}}